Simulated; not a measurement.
{"formula": "Bi3O4Cl", "space_group": "C2/c", "property": "a U for most anions' p and metals' d shells, and the gap", "method": {"name": "ACBN0, starting from the crystal as relaxed in r²SCAN", "program": "Octopus 16.4; Quantum ESPRESSO 7.5", "run_in": "PBEsol+U by ACBN0", "as_run": ["Octopus calculated a U, less its J, for each shell below, from its own orbitals and occupations by ACBN0, self-consistently in PBEsol, without spin or spin–orbit coupling and with no atom moved."], "by_quantity": ["band gap: PBEsol with ACBN0's U's"], "in_general": "ACBN0 gives most anions' p shells and most metals' filled or filling d shells a U, from their Hartree–Fock energy, self-consistently in PBEsol without spin–orbit coupling. Its orbitals aren't orthogonalised, which can change gaps by 1 eV. A magnet starts from its ground state's order, and its orbitals' states aren't searched. On 67 crystals, four magnetic, our tests missed measured gaps by 0.5 eV on average, and by up to 2.4. Octopus calculates the U's and the bands, and Quantum ESPRESSO checks the gap with the same U's. Our own scripts read the gaps from them."}, "notes": ["Octopus calculated a U, less its J, for each shell below, from its own orbitals and occupations by ACBN0, self-consistently in PBEsol, without spin or spin–orbit coupling and with no atom moved.", "The band edges were sought on the k-mesh, and at the ground state's own edges and nearest valleys."], "values": {"band_gap_by_ACBN0_in_eV": 3.24, "mean_U_of_the_most_electronegative_anion's_p_shell_by_ACBN0_in_eV": 5.3}, "structure": {"cell": {"a": 19.452, "b": 5.692, "c": 5.73, "beta": 105.69}, "sites": [["Bi", "4e", 0, 0.704, 0.25], ["Bi", "8f", 0.1455, 0.2051, 0.4365], ["O", "8f", 0.0648, 0.4312, 0.4829], ["O", "8f", 0.0927, 0.039, 0.1082], ["Cl", "4c", 0.25, 0.25, 0]], "relaxed_in": "r²SCAN", "starting_structure": "a measured one from the Crystallography Open Database"}, "notes_on_the_results": {"notes": ["Hubbard U: Bi1 5d 15.52, Bi2 5d 15.46, Cl 3p 1.19, O1 2p 5.44 and O2 2p 5.12 eV. No other shell gets one. A state counts towards a U by its share on that shell, so the U is smaller, often by half, where the shell's band mixes with another.", "Band gap: those U's give 3.24 eV (Quantum ESPRESSO, which checks it, gives 3.23 eV). It is direct. In plain PBEsol, on the same structure, the gap is 2.44 eV."]}, "run_times": {"this_calculation": ["Octopus, PBEsol ACBN0 self-consistent DFT+U ground state with a second run without U (16 atoms, 16 k-points, 48×34×60 real-space grid): 50 min on 16 vCPUs (Intel Xeon)."]}}